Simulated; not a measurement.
{"subject": "A step of wet etching: the Sn–O bond of Sn(OH)₃–OZn(OH)(H₂O)₂, attacked in water by oxalic acid, with 3 further water molecules", "context": "The cluster is a free molecule that stands for one site of an oxide of In, Ga, Zn or Sn, such as IGZO or ITO, with no lattice to hold it. A metal starts with at most four neighbours here, fewer than it has in many solids, and so may react far more easily than its film. Its levels include its uptake of water, which is taken to be fast, so they aren't like for like with a nonmetal's. It can take up only the case's own few waters, which it shares with any second metal, so it may still have too few. The etchant is met in oxalic acid. Clusters and etchants are crossed systematically, so this needn't be a workable etch, and one step's rate isn't a film's etch rate.", "cluster_smiles": "[OH][Zn](<-[OH2])(<-[OH2])[O:2][Sn:1]([OH])([OH])[OH]", "etchant_smiles": "[OH:3]C(=O)C(O)=O", "numbered_atoms": "1 is the centre, 2 leaves it, and 3 or an atom like it attacks. Protons on N, O, S and halogens are free to move, so the names are of the starting forms.", "total_charge": 0, "method": {"search": "A learned potential (OrbMol-v2), with a correction for the solvent that we fitted to DFT, searched at random for the complexes, intermediates and saddles, with protons passing directly or by way of the other molecules. It kept only paths on which the named etchant breaks the named bond, though a water may bind the centre too, and which leave the cluster's other bonds whole. So an attack by another of the molecules, on another bond or on a capping group may be faster. It also left out structures with a further bridge to a metal, which can be much lower. Most of that search ran on a quicker network that we taught to copy the potential, which then refined the lowest. A second search tried more of the waters on each metal, and other ways of sharing them and their protons, at the minima and saddles of the likelier paths, and a third did so again at those that then seemed to decide the barrier. DFT converged those that seemed clearly lower, and ωB97M-V chose among them. B3LYP-D4 binds each of a metal's ligands about 10 kJ/mol more weakly than ωB97M-V. That, and its liking for H₃O⁺, were then allowed for in choosing those forms, the paths and the side wells. All structures are closed shells, so no path by way of radicals, or of the solid's own electrons and holes, was searched.", "structures_and_vibrations": "B3LYP-D4 in PySCF, in a C-PCM continuum of water with SMD's radii (but at least 2 Å for metals), then converged the lowest candidates, followed each saddle downhill to both its ends by relaxations in short steps, and gave the vibrations, by differences of its forces. Its basis is def2-SVP on H to F, and def2-TZVP on heavier atoms without the main groups' f functions, with diffuse functions on N, chalcogens and halogens. Every structure, vibration and energy here is from DFT or beyond. ", "energies": "Final energies are single points by PySCF, in the def2-TZVPD basis with density fitting, in SMD's continuum of water at 25 °C, with SMD18's radii for Br and I and at least 2 Å for each metal. Elements past Kr have def2's scalar-relativistic core potentials, and there is no other relativity, no spin–orbit coupling and no counterpoise correction. The second continuum is C-PCM, with 1.2 times the van der Waals radii (1.32 Å for H, and at least 2.4 Å for metals) and no surface tensions. The values in a vacuum are on the same structures. There most ions with two or more negative charges don't bind their last electrons, which only the basis holds in. CCSD(T) is a composite estimate of its basis limit in a vacuum, with ωB97M-V's solvation energy added: Hartree–Fock in quadruple zeta, MP2's correlation extrapolated from triple and quadruple zeta (both by PySCF), and Psi4's DLPNO-CCSD(T) less its local MP2 in triple zeta, with its normal cut-offs, but for a tight one on pairs and looser ones on triples. The bases are jun-cc-pV(n+d)Z for H, B to F and Al to Cl, cc-pwCVnZ for the d block, and aug-cc-pwCVnZ less its highest diffuse shell for the heavier p block, with core potentials from Cu on. The d block's outer cores and the heavier p block's d shells are correlated, and other cores are frozen. On 14 small reactions of ours, the local approximation was 0.014 eV (0.6% of their mean size) from canonical CCSD(T) on average, and at most 0.04 eV (3%), and bound every complex a little too weakly.", "charges_and_bond_orders": "Charges, Wiberg's bond orders (both in intrinsic atomic orbitals) and frontier levels are ωB97M-V's in SMD. Atoms are numbered by their lines in that point's own structure, and angles are in degrees.", "free_energies": "A free energy adds to each method's energy the zero-point and thermal terms of a rigid rotor and harmonic oscillator, with Grimme's free-rotor entropy for soft modes, at 1 mol/L. Each state is the lowest arrangement that was found for it, with no symmetry number or entropy of conformers, so values are for one bond. Changes of conformer and of hydrogen bonds, the moves of protons away from an intermediate's centre or within the reactants' and products' complexes, and a metal's uptake of water are all taken to be fast.", "barriers_and_rates": "The barrier is the largest rise in free energy along the path, from the separate reactants, their complex, or any intermediate that is reached before that rise's top. B3LYP-D4, with estimated thermal terms, judges which minima off the path are so reached. But where such a minimum seemed deep enough to raise the barrier, and its way in lay within about 30 kJ/mol of that top, ωB97M-V at 25 °C settles it for all methods. Every method's barrier is along the path that is lowest by ωB97M-V, which needn't be its own lowest. Rates are Eyring's, with no tunnelling or recrossing. The continuum is that of pure water at 25 °C at every temperature, which is a rough stand-in for a hot or concentrated bath, and its own entropy is counted in the energy. Bringing molecules together costs a gas's entropy here, so a barrier from the separate reactants probably grows too fast with temperature, by roughly 15 kJ/mol in 100 K, and these rates give no reliable activation energy."}, "known_errors": "These calculations missed their check against measurements, in every method. On 31 measured rates of molecules in water, ωB97M-V's barriers are 13 kJ/mol (17%) off on average, which is over a hundredfold in rate. It orders 49 of 53 clearly different pairs of molecules' rates rightly, but its differences are about as far off as the measured ones are large. Against 19 etch rates of Si, Ge and their compounds, each taken as one site's barrier, it's 27 kJ/mol (30%) off, and orders only 16 of 21 clear pairs rightly, so it doesn't predict selectivities. Its 22 activation energies are 30 kJ/mol (51%) too low on average. No molecule tested an oxidation, fluoride's attack on Si, or any bond of Si or Ge but Si–O, and nothing tested HfO₂, ZrO₂, a low-k film or any III–V compound but AlN. For metals, ωB97M-V's barriers are 15 kJ/mol (29%) too low on average for eight exchanges on dissolved Al and Ga. Against nine etch rates of metals' oxides they are 44 (54%) too low, and order only 8 of 14 clear pairs rightly. In our own tests, three new searches in place of the one, with an earlier and less thorough way of following them up, moved 102 barriers by 4 kJ/mol (6%) on average, 13 of them by over 10, and by at most 26. Converging and vibrating the structures again in a triple-zeta basis on every atom moved 21 smaller cases' barriers by 1.2 kJ/mol (1.4%) on average, and by at most 4. The forces leave out the grid's response. Adding it, on a finer grid, moved 34 structures' free energies by 0.3 kJ/mol on average (0.4% of a typical barrier), and by at most 3.", "separate_reactants": {"about": "The zero of every level is the cluster alone at 1 mol/L, and the etchant together with its waters at 1 mol/L, each in the continuum. Its metal has taken up no more water there, so the other levels include any that it then binds.", "cluster": {"centre": "Sn6", "centre's_charge": 1.97, "centre's_neighbours": [{"atoms": "Sn6–O5", "group": "O(Zn), which leaves", "length_ang": 1.933, "bond_order": 0.9, "charge": -1.22, "hydrogen_bonds_accepted": 0}, {"atoms": "Sn6–O7", "group": "OH", "length_ang": 1.982, "bond_order": 0.71, "charge": -0.91, "hydrogen_bonds_accepted": 0, "angle_from_the_leaving_atom": 121}, {"atoms": "Sn6–O8", "group": "OH", "length_ang": 2.014, "bond_order": 0.61, "charge": -0.91, "hydrogen_bonds_accepted": 1, "angle_from_the_leaving_atom": 104}, {"atoms": "Sn6–O9", "group": "OH", "length_ang": 2.008, "bond_order": 0.62, "charge": -0.9, "hydrogen_bonds_accepted": 1, "angle_from_the_leaving_atom": 104}], "highest_filled_eV": -10.259, "lowest_empty_eV": -0.176}, "etchant_with_its_waters": {"molecules": "C₂H₂O₄ + 3 H₂O", "highest_filled_eV": -10.812, "imaginary_modes_counted_as_real_per_cm": ["71i"]}}, "mechanism": "binding first: the metal takes a new group, beside its waters or in place of one, and the bond breaks afterwards", "lowest_path_found": [{"point": "the reactants' complex", "molecules": "SnZnH₁₆O₁₀²⁺ + C₂O₄²⁻", "free_energy_at_25_C_kJ_per_mol": {"ωB97M-V": -130.0, "PBE0-D3(BJ)": -121.1, "r²SCAN-D4": -138.3, "LC-ωPBE-D3(BJ)": -126.0, "ωB97M-V in C-PCM": -124.3}, "energy_without_thermal_terms_by_ωB97M-V_kJ_per_mol": -211.4, "centre": "Sn6", "centre's_charge": 1.96, "centre's_neighbours": [{"atoms": "Sn6–O5", "group": "OH(Zn), which leaves", "length_ang": 2.05, "bond_order": 0.53, "charge": -0.97, "hydrogen_bonds_accepted": 0}, {"atoms": "Sn6–O7", "group": "OH", "length_ang": 2.017, "bond_order": 0.63, "charge": -0.95, "hydrogen_bonds_accepted": 0, "angle_from_the_leaving_atom": 165}, {"atoms": "Sn6–O8", "group": "OH", "length_ang": 2.041, "bond_order": 0.56, "charge": -0.91, "hydrogen_bonds_accepted": 1, "angle_from_the_leaving_atom": 93}, {"atoms": "Sn6–O9", "group": "OH", "length_ang": 2.049, "bond_order": 0.55, "charge": -0.9, "hydrogen_bonds_accepted": 1, "angle_from_the_leaving_atom": 88}, {"atoms": "Sn6–O17", "group": "OH₂", "length_ang": 2.283, "bond_order": 0.28, "charge": -0.7, "hydrogen_bonds_accepted": 0, "angle_from_the_leaving_atom": 82}, {"atoms": "Sn6–O18", "group": "OH₂", "length_ang": 2.193, "bond_order": 0.35, "charge": -0.73, "hydrogen_bonds_accepted": 0, "angle_from_the_leaving_atom": 86}]}, {"point": "saddle 1", "what": "Between the two ends of its descents, Sn6–O14 forms.", "unstable_mode_per_cm": "53i", "that_mode_mostly_changes": ["Sn6–O14"], "free_energy_at_25_C_kJ_per_mol": {"ωB97M-V": -123.3, "PBE0-D3(BJ)": -110.7, "r²SCAN-D4": -129.3, "LC-ωPBE-D3(BJ)": -116.5, "ωB97M-V in C-PCM": -135.7}, "energy_without_thermal_terms_by_ωB97M-V_kJ_per_mol": -195.3, "centre": "Sn6", "centre's_charge": 1.95, "centre's_neighbours": [{"atoms": "Sn6–O5", "group": "OH(Zn), which leaves", "length_ang": 2.053, "bond_order": 0.53, "charge": -0.95, "hydrogen_bonds_accepted": 0}, {"atoms": "Sn6–O7", "group": "OH", "length_ang": 2.087, "bond_order": 0.49, "charge": -0.87, "hydrogen_bonds_accepted": 1, "angle_from_the_leaving_atom": 90}, {"atoms": "Sn6–O9", "group": "OH", "length_ang": 2.01, "bond_order": 0.64, "charge": -0.95, "hydrogen_bonds_accepted": 0, "angle_from_the_leaving_atom": 107}, {"atoms": "Sn6–O14", "group": "O(C)", "length_ang": 2.923, "bond_order": 0.07, "charge": -0.64, "hydrogen_bonds_accepted": 1, "angle_from_the_leaving_atom": 76}, {"atoms": "Sn6–O17", "group": "OH", "length_ang": 2.014, "bond_order": 0.63, "charge": -0.95, "hydrogen_bonds_accepted": 0, "angle_from_the_leaving_atom": 142}, {"atoms": "Sn6–O18", "group": "OH", "length_ang": 2.057, "bond_order": 0.54, "charge": -0.9, "hydrogen_bonds_accepted": 1, "angle_from_the_leaving_atom": 86}]}, {"point": "intermediate 1", "what": "an intermediate with the bond whole, and a new group other than water on the metal", "molecules": "SnZnC₂H₁₆O₁₄", "free_energy_at_25_C_kJ_per_mol": {"ωB97M-V": -155.6, "PBE0-D3(BJ)": -134.4, "r²SCAN-D4": -156.8, "LC-ωPBE-D3(BJ)": -145.1, "ωB97M-V in C-PCM": -160.9}, "energy_without_thermal_terms_by_ωB97M-V_kJ_per_mol": -228.0, "centre": "Sn6", "centre's_charge": 1.95, "centre's_neighbours": [{"atoms": "Sn6–O5", "group": "OH(Zn), which leaves", "length_ang": 2.058, "bond_order": 0.5, "charge": -0.96, "hydrogen_bonds_accepted": 0}, {"atoms": "Sn6–O7", "group": "OH", "length_ang": 2.049, "bond_order": 0.54, "charge": -0.91, "hydrogen_bonds_accepted": 1, "angle_from_the_leaving_atom": 88}, {"atoms": "Sn6–O8", "group": "OH", "length_ang": 2.03, "bond_order": 0.6, "charge": -0.97, "hydrogen_bonds_accepted": 0, "angle_from_the_leaving_atom": 90}, {"atoms": "Sn6–O9", "group": "OH", "length_ang": 2.028, "bond_order": 0.6, "charge": -0.96, "hydrogen_bonds_accepted": 0, "angle_from_the_leaving_atom": 171}, {"atoms": "Sn6–O14", "group": "O(C)", "length_ang": 2.173, "bond_order": 0.37, "charge": -0.67, "hydrogen_bonds_accepted": 0, "angle_from_the_leaving_atom": 89}, {"atoms": "Sn6–O18", "group": "OH₂", "length_ang": 2.259, "bond_order": 0.29, "charge": -0.72, "hydrogen_bonds_accepted": 0, "angle_from_the_leaving_atom": 85}]}, {"point": "saddle 2", "what": "Between the two ends of its descents, Sn6–O10 forms.", "unstable_mode_per_cm": "71i", "that_mode_mostly_changes": ["Sn6–O10"], "free_energy_at_25_C_kJ_per_mol": {"ωB97M-V": -133.7, "PBE0-D3(BJ)": -116.7, "r²SCAN-D4": -133.9, "LC-ωPBE-D3(BJ)": -123.6, "ωB97M-V in C-PCM": -142.1}, "energy_without_thermal_terms_by_ωB97M-V_kJ_per_mol": -213.5, "centre": "Sn6", "centre's_charge": 1.96, "centre's_neighbours": [{"atoms": "Sn6–O5", "group": "OH(Zn), which leaves", "length_ang": 2.03, "bond_order": 0.55, "charge": -0.94, "hydrogen_bonds_accepted": 0}, {"atoms": "Sn6–O7", "group": "OH", "length_ang": 2.001, "bond_order": 0.66, "charge": -0.94, "hydrogen_bonds_accepted": 0, "angle_from_the_leaving_atom": 113}, {"atoms": "Sn6–O8", "group": "OH", "length_ang": 2.063, "bond_order": 0.52, "charge": -0.87, "hydrogen_bonds_accepted": 2, "angle_from_the_leaving_atom": 83}, {"atoms": "Sn6–O9", "group": "OH", "length_ang": 1.998, "bond_order": 0.67, "charge": -0.93, "hydrogen_bonds_accepted": 0, "angle_from_the_leaving_atom": 136}, {"atoms": "Sn6–O10", "group": "O(C)", "length_ang": 2.873, "bond_order": 0.07, "charge": -0.65, "hydrogen_bonds_accepted": 1, "angle_from_the_leaving_atom": 73}, {"atoms": "Sn6–O14", "group": "O(C)", "length_ang": 2.158, "bond_order": 0.4, "charge": -0.66, "hydrogen_bonds_accepted": 0, "angle_from_the_leaving_atom": 90}]}, {"point": "intermediate 2", "what": "an intermediate with the bond whole, and a new group other than water on the metal", "molecules": "SnZnC₂H₁₄O₁₃ + H₂O", "free_energy_at_25_C_kJ_per_mol": {"ωB97M-V": -195.6, "PBE0-D3(BJ)": -176.7, "r²SCAN-D4": -196.7, "LC-ωPBE-D3(BJ)": -187.9, "ωB97M-V in C-PCM": -211.5}, "energy_without_thermal_terms_by_ωB97M-V_kJ_per_mol": -268.0, "centre": "Sn6", "centre's_charge": 1.95, "centre's_neighbours": [{"atoms": "Sn6–O5", "group": "OH(Zn), which leaves", "length_ang": 2.069, "bond_order": 0.49, "charge": -0.97, "hydrogen_bonds_accepted": 0}, {"atoms": "Sn6–O7", "group": "OH", "length_ang": 2.051, "bond_order": 0.55, "charge": -0.9, "hydrogen_bonds_accepted": 1, "angle_from_the_leaving_atom": 85}, {"atoms": "Sn6–O9", "group": "OH", "length_ang": 2.048, "bond_order": 0.54, "charge": -0.91, "hydrogen_bonds_accepted": 1, "angle_from_the_leaving_atom": 101}, {"atoms": "Sn6–O10", "group": "O(C)", "length_ang": 2.157, "bond_order": 0.37, "charge": -0.66, "hydrogen_bonds_accepted": 0, "angle_from_the_leaving_atom": 166}, {"atoms": "Sn6–O14", "group": "O(C)", "length_ang": 2.161, "bond_order": 0.37, "charge": -0.66, "hydrogen_bonds_accepted": 0, "angle_from_the_leaving_atom": 90}, {"atoms": "Sn6–O16", "group": "OH", "length_ang": 2.053, "bond_order": 0.55, "charge": -0.91, "hydrogen_bonds_accepted": 1, "angle_from_the_leaving_atom": 91}], "imaginary_modes_counted_as_real_per_cm": ["46i"]}, {"point": "saddle 3", "what": "Between the two ends of its descents, Sn6–O17 forms, Sn6–O5 breaks and H32 moves from O17 to O5.", "unstable_mode_per_cm": "123i", "that_mode_mostly_changes": ["O5–Sn6", "O5–H32"], "free_energy_at_25_C_kJ_per_mol": {"ωB97M-V": -113.2, "PBE0-D3(BJ)": -92.0, "r²SCAN-D4": -118.6, "LC-ωPBE-D3(BJ)": -101.9, "ωB97M-V in C-PCM": -125.9}, "energy_without_thermal_terms_by_ωB97M-V_kJ_per_mol": -178.8, "centre": "Sn6", "centre's_charge": 1.94, "centre's_neighbours": [{"atoms": "Sn6–O5", "group": "OH(Zn), which leaves", "length_ang": 2.755, "bond_order": 0.13, "charge": -1.0, "hydrogen_bonds_accepted": 1}, {"atoms": "Sn6–O7", "group": "OH", "length_ang": 2.013, "bond_order": 0.64, "charge": -0.94, "hydrogen_bonds_accepted": 0, "angle_from_the_leaving_atom": 85}, {"atoms": "Sn6–O9", "group": "OH", "length_ang": 2.064, "bond_order": 0.53, "charge": -0.9, "hydrogen_bonds_accepted": 1, "angle_from_the_leaving_atom": 72}, {"atoms": "Sn6–O12", "group": "O(C)", "length_ang": 2.185, "bond_order": 0.36, "charge": -0.66, "hydrogen_bonds_accepted": 0, "angle_from_the_leaving_atom": 153}, {"atoms": "Sn6–O14", "group": "O(C)", "length_ang": 2.194, "bond_order": 0.35, "charge": -0.66, "hydrogen_bonds_accepted": 0, "angle_from_the_leaving_atom": 133}, {"atoms": "Sn6–O17", "group": "OH₂", "length_ang": 2.24, "bond_order": 0.32, "charge": -0.76, "hydrogen_bonds_accepted": 0, "angle_from_the_leaving_atom": 57}, {"atoms": "Sn6–O18", "group": "OH", "length_ang": 2.038, "bond_order": 0.57, "charge": -0.89, "hydrogen_bonds_accepted": 1, "angle_from_the_leaving_atom": 86}], "other_changing_bonds": [{"atoms": "O5–H32", "length_ang": 1.44, "bond_order": 0.23}, {"atoms": "O17–H32", "length_ang": 1.051, "bond_order": 0.6}]}, {"point": "the products' complex", "molecules": "SnC₂H₄O₈²⁻ + ZnH₁₂O₆²⁺", "free_energy_at_25_C_kJ_per_mol": {"ωB97M-V": -175.0, "PBE0-D3(BJ)": -153.7, "r²SCAN-D4": -173.8, "LC-ωPBE-D3(BJ)": -166.6, "ωB97M-V in C-PCM": -178.9}, "energy_without_thermal_terms_by_ωB97M-V_kJ_per_mol": -240.7, "centre": "Sn6", "centre's_charge": 1.95, "centre's_neighbours": [{"atoms": "Sn6–O5", "group": "OH₂(Zn), which leaves", "length_ang": 6.276, "bond_order": 0, "charge": -0.8, "hydrogen_bonds_accepted": 0}, {"atoms": "Sn6–O7", "group": "OH", "length_ang": 2.051, "bond_order": 0.53, "charge": -0.91, "hydrogen_bonds_accepted": 1}, {"atoms": "Sn6–O8", "group": "OH", "length_ang": 2.066, "bond_order": 0.52, "charge": -0.9, "hydrogen_bonds_accepted": 1}, {"atoms": "Sn6–O9", "group": "OH", "length_ang": 2.033, "bond_order": 0.59, "charge": -0.97, "hydrogen_bonds_accepted": 0}, {"atoms": "Sn6–O12", "group": "O(C)", "length_ang": 2.187, "bond_order": 0.34, "charge": -0.67, "hydrogen_bonds_accepted": 0}, {"atoms": "Sn6–O14", "group": "O(C)", "length_ang": 2.19, "bond_order": 0.32, "charge": -0.63, "hydrogen_bonds_accepted": 1}, {"atoms": "Sn6–O18", "group": "OH", "length_ang": 2.039, "bond_order": 0.58, "charge": -0.97, "hydrogen_bonds_accepted": 0}]}], "barrier": {"at_25_C_kJ_per_mol": {"ωB97M-V": 82.4, "PBE0-D3(BJ)": 84.7, "r²SCAN-D4": 78.1, "LC-ωPBE-D3(BJ)": 86.0, "ωB97M-V in C-PCM": 85.7}, "range_over_the_methods_kJ_per_mol": 7.9, "that_range_as_percent_of_ωB97M-V's_barrier": 10, "by_ωB97M-V_it_runs": "from intermediate 2 to saddle 3", "its_parts_by_ωB97M-V_kJ_per_mol": {"energy_in_a_vacuum": 154.0, "the_continuum": -64.9, "zero_point_energy": -6.7, "thermal_enthalpy": -0.3, "minus_T_times_entropy": 0.3}, "the_same_rise_by_the_structures'_B3LYP-D4_kJ_per_mol": 86.7}, "rates": [{"celsius": 25, "barrier_by_ωB97M-V_kJ_per_mol": 82.4, "log10_of_the_rate_per_second_with_1_mol_per_L_of_etchant": {"ωB97M-V": -1.6, "PBE0-D3(BJ)": -2.0, "r²SCAN-D4": -0.9, "LC-ωPBE-D3(BJ)": -2.3, "ωB97M-V in C-PCM": -2.2}}, {"celsius": 80, "barrier_by_ωB97M-V_kJ_per_mol": 82.4, "log10_of_the_rate_per_second_with_1_mol_per_L_of_etchant": {"ωB97M-V": 0.7, "PBE0-D3(BJ)": 0.3, "r²SCAN-D4": 1.3, "LC-ωPBE-D3(BJ)": 0.1, "ωB97M-V in C-PCM": 0.2}}], "another_path": {"mechanism": "binding first: the metal takes a new group, beside its waters or in place of one, and the bond breaks afterwards", "points": ["the reactants' complex", "saddle 1", "intermediate 1", {"point": "saddle 4", "what": "Between the two ends of its descents, H22 moves from O14 to O5.", "unstable_mode_per_cm": "705i", "that_mode_mostly_changes": ["O5–H22", "O14–H22"], "free_energy_at_25_C_kJ_per_mol": {"ωB97M-V": -133.6, "PBE0-D3(BJ)": -116.9, "r²SCAN-D4": -139.6, "LC-ωPBE-D3(BJ)": -125.9, "ωB97M-V in C-PCM": -137.1}, "energy_without_thermal_terms_by_ωB97M-V_kJ_per_mol": -196.4, "note": "By ωB97M-V, with the thermal terms, it lies under a neighbouring minimum, and so is no barrier from that side.", "centre": "Sn6", "centre's_charge": 1.94, "centre's_neighbours": [{"atoms": "Sn6–O5", "group": "OH(Zn), which leaves", "length_ang": 2.223, "bond_order": 0.32, "charge": -0.82, "hydrogen_bonds_accepted": 1}, {"atoms": "Sn6–O4", "group": "OH", "length_ang": 2.035, "bond_order": 0.59, "charge": -0.97, "hydrogen_bonds_accepted": 0, "angle_from_the_leaving_atom": 172}, {"atoms": "Sn6–O7", "group": "OH", "length_ang": 2.054, "bond_order": 0.53, "charge": -0.9, "hydrogen_bonds_accepted": 1, "angle_from_the_leaving_atom": 91}, {"atoms": "Sn6–O9", "group": "OH", "length_ang": 2.034, "bond_order": 0.59, "charge": -0.97, "hydrogen_bonds_accepted": 0, "angle_from_the_leaving_atom": 85}, {"atoms": "Sn6–O12", "group": "O(C)", "length_ang": 2.181, "bond_order": 0.35, "charge": -0.69, "hydrogen_bonds_accepted": 0, "angle_from_the_leaving_atom": 81}, {"atoms": "Sn6–O17", "group": "OH", "length_ang": 2.054, "bond_order": 0.53, "charge": -0.9, "hydrogen_bonds_accepted": 1, "angle_from_the_leaving_atom": 81}], "other_changing_bonds": [{"atoms": "O5–H22", "length_ang": 1.21, "bond_order": 0.41}, {"atoms": "O14–H22", "length_ang": 1.204, "bond_order": 0.42}]}, {"point": "intermediate 3", "what": "an intermediate with the bond whole, and a new group other than water on the metal", "molecules": "SnZnC₂H₁₆O₁₄", "free_energy_at_25_C_kJ_per_mol": {"ωB97M-V": -126.7, "PBE0-D3(BJ)": -109.6, "r²SCAN-D4": -129.9, "LC-ωPBE-D3(BJ)": -117.8, "ωB97M-V in C-PCM": -125.4}, "energy_without_thermal_terms_by_ωB97M-V_kJ_per_mol": -197.3, "centre": "Sn6", "centre's_charge": 1.95, "centre's_neighbours": [{"atoms": "Sn6–O5", "group": "OH₂(Zn), which leaves", "length_ang": 2.322, "bond_order": 0.25, "charge": -0.75, "hydrogen_bonds_accepted": 0}, {"atoms": "Sn6–O7", "group": "OH", "length_ang": 2.051, "bond_order": 0.54, "charge": -0.9, "hydrogen_bonds_accepted": 1, "angle_from_the_leaving_atom": 87}, {"atoms": "Sn6–O8", "group": "OH", "length_ang": 2.028, "bond_order": 0.6, "charge": -0.97, "hydrogen_bonds_accepted": 0, "angle_from_the_leaving_atom": 175}, {"atoms": "Sn6–O9", "group": "OH", "length_ang": 2.027, "bond_order": 0.6, "charge": -0.96, "hydrogen_bonds_accepted": 0, "angle_from_the_leaving_atom": 83}, {"atoms": "Sn6–O14", "group": "O(C)", "length_ang": 2.164, "bond_order": 0.38, "charge": -0.68, "hydrogen_bonds_accepted": 0, "angle_from_the_leaving_atom": 84}, {"atoms": "Sn6–O18", "group": "OH", "length_ang": 2.045, "bond_order": 0.54, "charge": -0.89, "hydrogen_bonds_accepted": 1, "angle_from_the_leaving_atom": 80}]}, {"point": "saddle 5", "what": "Between the two ends of its descents, Sn6–O5 breaks.", "unstable_mode_per_cm": "107i", "that_mode_mostly_changes": ["O5–Sn6"], "free_energy_at_25_C_kJ_per_mol": {"ωB97M-V": -108.5, "PBE0-D3(BJ)": -94.1, "r²SCAN-D4": -112.2, "LC-ωPBE-D3(BJ)": -97.6, "ωB97M-V in C-PCM": -111.0}, "energy_without_thermal_terms_by_ωB97M-V_kJ_per_mol": -183.7, "centre": "Sn6", "centre's_charge": 1.95, "centre's_neighbours": [{"atoms": "Sn6–O5", "group": "OH₂(Zn), which leaves", "length_ang": 2.951, "bond_order": 0.06, "charge": -0.8, "hydrogen_bonds_accepted": 0}, {"atoms": "Sn6–O7", "group": "OH", "length_ang": 2.043, "bond_order": 0.56, "charge": -0.9, "hydrogen_bonds_accepted": 1, "angle_from_the_leaving_atom": 84}, {"atoms": "Sn6–O8", "group": "OH", "length_ang": 1.999, "bond_order": 0.66, "charge": -0.94, "hydrogen_bonds_accepted": 0, "angle_from_the_leaving_atom": 169}, {"atoms": "Sn6–O9", "group": "OH", "length_ang": 2.03, "bond_order": 0.59, "charge": -0.92, "hydrogen_bonds_accepted": 1, "angle_from_the_leaving_atom": 62}, {"atoms": "Sn6–O14", "group": "O(C)", "length_ang": 2.156, "bond_order": 0.4, "charge": -0.67, "hydrogen_bonds_accepted": 0, "angle_from_the_leaving_atom": 84}, {"atoms": "Sn6–O18", "group": "OH", "length_ang": 2.016, "bond_order": 0.61, "charge": -0.88, "hydrogen_bonds_accepted": 1, "angle_from_the_leaving_atom": 83}], "other_imaginary_modes_counted_as_real_per_cm": ["50i"]}, "the products' complex"], "barrier_at_25_C_kJ_per_mol": {"ωB97M-V": 47.1, "PBE0-D3(BJ)": 40.3, "r²SCAN-D4": 44.6, "LC-ωPBE-D3(BJ)": 47.4, "ωB97M-V in C-PCM": 49.9}}, "net_reaction": {"about": "That bond's reaction with the neutral reagent, between separate molecules in the continuum with no explicit water, each at 1 mol/L but for water, which is pure. Against eight measured equilibria, ωB97M-V's net reactions are 28 kJ/mol (109%) too favourable for the four in which HF replaces a borate's OH, and 6 (47%) off on average for the rest.", "smiles": "O=C(O)C(=O)O + [OH][Zn](<-[OH2])(<-[OH2])[O][Sn]([OH])([OH])[OH] >> O=C(O)C(=O)[O][Sn]([OH])([OH])[OH] + [OH][Zn]([OH])(<-[OH2])<-[OH2]", "free_energy_at_25_C_kJ_per_mol": {"ωB97M-V": -4.0, "PBE0-D3(BJ)": -0.8, "r²SCAN-D4": -0.9, "LC-ωPBE-D3(BJ)": -3.7, "CCSD(T)": -1.9, "ωB97M-V in C-PCM": 6.6}, "energy_without_thermal_terms_by_ωB97M-V_kJ_per_mol": 20.7}, "other_saddles_or_held_points": {"about": "These are the structures' own B3LYP-D4 energies, with no thermal terms, above the reactants' complex. None is on the paths above.", "list": [{"between": ["intermediate 2", "an intermediate with the bond whole, and a new group other than water on the metal"], "is_a_saddle": true, "energy_kJ_per_mol": 12.7, "changing_bonds_ang": ["O–H 1.22", "O–H 1.20", "O–H 1.02", "O–H 1.56"]}, {"between": ["intermediate 2", "an intermediate with the bond whole, and a new group other than water on the metal"], "is_a_saddle": true, "energy_kJ_per_mol": 14.7, "changing_bonds_ang": ["O–H 1.39", "O–H 1.24", "O–H 1.19", "O–H 1.09"]}, {"between": ["the products' complex", "an intermediate with the bond whole, and a new group other than water on the metal"], "is_a_saddle": true, "energy_kJ_per_mol": 28.7, "changing_bonds_ang": ["O–Sn 3.12"]}, {"between": ["the reactants' complex", "an intermediate with the bond whole, and a new group other than water on the metal"], "is_a_saddle": true, "energy_kJ_per_mol": 42.1, "changing_bonds_ang": ["Sn–O 3.05"]}, {"between": ["the reactants' complex", "a side reaction's product"], "is_a_saddle": true, "energy_kJ_per_mol": 47.4, "changing_bonds_ang": ["Zn–O 3.35", "Sn–O 2.95"]}, {"between": ["an intermediate with the bond whole, and a new group other than water on the metal", "an intermediate with the bond whole, and a new group other than water on the metal"], "is_a_saddle": true, "energy_kJ_per_mol": 49.1, "changing_bonds_ang": ["Sn–O 3.36"]}]}, "starts_in_the_search": 20664, "series": ["Sn(OH)₃ bound to a metal through O, in which what changes is the group that leaves", "Sn(OH)₃–OZn(OH)(H₂O)₂ with each etchant"], "structures_ang": {"the separate cluster": ["O 1.098 -1.063 3.352", "Zn 0.649 -0.524 1.598", "O 0.234 1.559 1.479", "O -1.304 -1.234 1.210", "O 1.498 -0.805 -0.123", "Sn 0.524 -0.113 -1.642", "O 1.264 -0.214 -3.478", "O -1.283 -0.991 -1.502", "O 0.291 1.840 -1.240", "H 2.000 -0.791 3.575", "H 0.158 1.841 0.530", "H -0.598 1.819 1.905", "H -2.008 -0.744 1.663", "H -1.501 -1.165 0.239", "H 1.357 -1.136 -3.773", "H -1.971 -0.546 -2.026", "H -0.407 2.266 -1.766"], "the reactants' complex": ["O -0.982 0.218 -2.855", "Zn -1.443 -0.530 -1.011", "O -2.928 -1.720 -2.009", "O -2.917 -0.119 0.377", "O -0.266 0.973 -0.168", "Sn 1.755 1.135 -0.469", "O 3.681 1.731 -0.498", "O 2.059 -0.874 -0.278", "O 1.364 1.261 -2.477", "O -1.655 -2.196 4.117", "C -1.159 -1.987 2.988", "O -1.147 -2.791 2.010", "C -0.493 -0.620 2.748", "O -1.224 0.330 2.346", "O 0.750 -0.542 2.943", "O -0.296 -2.084 -0.393", "O 1.263 3.364 -0.399", "O 1.905 1.367 1.706", "H -1.005 -0.420 -3.585", "H -2.583 -2.231 -2.760", "H -3.364 -2.373 -1.437", "H -2.457 0.010 1.254", "H -3.560 -0.836 0.503", "H 3.874 2.225 -1.310", "H 2.785 -1.190 -0.837", "H 2.089 0.899 -3.010", "H -0.502 0.988 0.785", "H -0.573 -2.360 0.533", "H -0.049 0.612 -2.831", "H 0.640 -1.736 -0.323", "H 1.827 3.886 0.197", "H 0.346 3.548 -0.130", "H 2.822 1.438 2.021", "H 1.445 0.622 2.255"], "saddle 1": ["O -0.019 2.070 -0.678", "Zn 1.676 0.808 -0.500", "O 3.431 -0.457 -0.474", "O 1.156 0.062 -2.407", "O 0.655 -0.752 0.461", "Sn -0.873 -0.727 1.832", "O -1.729 -2.387 0.902", "O 2.133 1.743 1.330", "O -0.254 -1.768 3.436", "O -3.663 -2.121 -0.640", "C -3.520 -1.212 -1.568", "O -4.381 -0.989 -2.411", "C -2.208 -0.401 -1.563", "O -2.058 0.393 -0.593", "O -1.428 -0.587 -2.521", "O 2.956 2.252 -1.486", "O -2.723 0.007 2.142", "O 0.003 0.980 2.574", "H -0.825 1.475 -0.662", "H 4.274 0.023 -0.438", "H 3.448 -1.066 0.283", "H 0.182 -0.160 -2.456", "H 1.625 -0.755 -2.638", "H -1.084 -3.023 0.553", "H 2.910 1.359 1.766", "H -0.540 -2.693 3.370", "H -0.118 2.665 0.082", "H -3.070 0.228 1.259", "H 2.980 3.112 -1.034", "H 2.675 2.451 -2.394", "H 1.336 1.494 1.905", "H -0.658 1.672 2.732", "H -2.827 -2.220 0.005", "H 0.537 -1.478 -0.171"], "intermediate 1": ["O -2.029 1.137 0.885", "Zn -1.632 -0.385 -0.544", "O -1.708 1.163 -2.032", "O -1.542 -1.849 0.972", "O 0.414 -0.260 -0.639", "Sn 2.032 -0.722 0.546", "O 1.008 -2.383 1.173", "O 2.985 -1.514 -1.062", "O 3.500 -0.964 1.924", "O 0.248 2.546 0.822", "C 0.863 2.600 -0.286", "O 0.351 2.827 -1.403", "C 2.394 2.396 -0.236", "O 2.855 1.241 0.109", "O 3.116 3.358 -0.519", "O -3.773 -0.608 -0.734", "O -1.610 -1.926 -2.086", "O 0.910 0.398 2.155", "H -2.042 0.786 1.789", "H -2.561 1.623 -2.047", "H -1.032 1.857 -1.820", "H -0.582 -2.131 1.106", "H -2.033 -2.656 0.755", "H 1.313 -2.688 2.042", "H 1.471 0.527 2.938", "H 4.124 -0.222 1.894", "H -1.267 1.776 0.862", "H -0.700 -2.172 -2.318", "H -4.265 -0.227 0.012", "H -4.075 -1.529 -0.795", "H 3.907 -1.716 -0.841", "H -2.016 -1.645 -2.922", "H 0.676 1.312 1.813", "H 0.702 0.048 -1.511"], "saddle 2": ["O -1.143 -1.262 -2.304", "Zn -1.472 -0.075 -0.561", "O -3.589 -0.287 -0.945", "O -1.929 0.822 1.321", "O 0.590 0.329 -0.463", "Sn 1.930 0.253 1.061", "O 3.260 1.747 1.017", "O 0.529 1.436 2.006", "O 2.235 -0.921 2.647", "O 1.135 -2.447 0.483", "C 1.595 -2.507 -0.693", "O 1.006 -2.933 -1.707", "C 3.026 -1.931 -0.870", "O 3.284 -0.849 -0.206", "O 3.835 -2.490 -1.609", "O -0.180 3.404 0.164", "O -1.429 -1.899 0.520", "O -1.570 1.815 -1.540", "H -0.411 -1.907 -2.149", "H -4.137 -0.142 -0.156", "H -3.831 -1.173 -1.260", "H -1.036 1.073 1.702", "H -2.405 1.660 1.211", "H 4.086 1.465 0.593", "H 0.738 1.612 2.936", "H 2.127 -1.837 2.335", "H 0.996 0.271 -1.342", "H 0.096 2.791 0.887", "H -0.879 -0.751 -3.085", "H -0.710 4.088 0.600", "H -0.480 -2.217 0.562", "H -1.701 -1.758 1.440", "H -2.473 2.154 -1.641", "H -1.097 2.466 -0.952"], "intermediate 2": ["O -2.747 0.155 0.091", "Zn -1.349 -0.269 -1.444", "O -2.820 -1.225 -2.700", "O -1.024 -2.213 -0.623", "O 0.054 0.787 -0.351", "Sn 0.771 0.258 1.516", "O -1.156 0.558 2.150", "O -1.967 1.531 -2.498", "O 0.465 -1.766 1.492", "O 1.489 0.234 3.551", "C 1.847 1.367 4.053", "O 2.277 1.530 5.191", "C 1.702 2.599 3.092", "O 1.245 2.328 1.918", "O 2.019 3.718 3.486", "O 2.657 -0.030 0.758", "O 2.450 -1.120 -1.708", "O 0.130 -0.600 -2.941", "H -3.362 -0.575 0.260", "H -3.249 -1.996 -2.295", "H -3.545 -0.643 -2.979", "H -0.435 -2.132 0.190", "H -0.539 -2.780 -1.242", "H -1.344 0.063 2.962", "H -2.042 2.298 -1.907", "H 1.306 -2.244 1.419", "H 2.560 -0.689 -0.815", "H -1.324 1.798 -3.174", "H -2.228 0.284 0.945", "H 3.171 0.792 0.766", "H 3.247 -0.887 -2.207", "H 0.795 1.027 -0.928", "H -0.069 -1.360 -3.511", "H 1.013 -0.798 -2.517"], "saddle 3": ["O -1.742 2.494 2.323", "Zn -0.551 2.043 0.544", "O 1.076 1.301 1.713", "O 0.341 3.998 0.886", "O -1.391 0.262 0.255", "Sn 0.185 -1.928 -0.304", "O -1.355 -2.992 0.439", "O -2.050 3.219 -0.549", "O 0.668 -1.266 1.590", "O 2.901 -5.146 -0.558", "C 2.043 -4.276 -0.695", "O 1.761 -3.366 0.169", "C 1.190 -4.217 -2.004", "O 0.327 -3.265 -2.038", "O 1.376 -5.044 -2.895", "O 0.525 1.849 -1.279", "O -1.303 -1.080 -1.748", "O 1.448 -0.619 -1.223", "H -1.315 3.126 2.923", "H 0.968 0.294 1.718", "H 1.033 1.579 2.640", "H 1.310 3.975 0.929", "H 0.130 4.641 0.189", "H -1.851 -3.410 -0.283", "H -2.261 2.828 -1.412", "H 1.398 -1.806 1.931", "H -1.921 1.709 2.866", "H -0.894 -0.646 -2.515", "H 1.275 2.458 -1.352", "H 0.918 0.923 -1.301", "H -2.898 3.261 -0.078", "H -1.550 -0.341 -1.042", "H 2.285 -0.584 -0.733", "H -2.076 0.025 0.894"], "the products' complex": ["O -0.785 1.846 0.252", "Zn -2.088 0.187 0.209", "O -3.512 1.281 1.412", "O -1.216 -0.561 1.945", "O -3.086 1.058 -1.502", "Sn 2.629 -0.477 0.589", "O 1.328 -0.120 2.134", "O 1.260 -1.894 -0.031", "O 3.928 -1.825 1.381", "O 3.399 0.064 -3.514", "C 3.030 0.072 -2.341", "O 3.535 -0.637 -1.395", "C 1.849 1.009 -1.915", "O 1.569 0.982 -0.655", "O 1.269 1.693 -2.751", "O -3.597 -1.352 0.173", "O -0.948 -1.011 -1.072", "O 3.857 1.089 1.037", "H 0.107 1.606 -0.115", "H -3.127 1.643 2.226", "H -3.901 2.043 0.953", "H -1.326 -1.519 2.047", "H -0.218 -0.387 2.016", "H 1.540 0.704 2.597", "H 1.667 -2.504 -0.666", "H -3.565 0.406 -2.040", "H -1.093 2.605 -0.266", "H -0.072 -1.342 -0.679", "H -3.242 -2.237 -0.012", "H -4.101 -1.443 0.998", "H -0.715 -0.557 -1.896", "H 3.550 -2.718 1.355", "H 4.554 0.800 1.646", "H -2.481 1.500 -2.120"], "saddle 4": ["O -2.833 -0.466 0.475", "Zn -1.300 0.980 0.904", "O -1.478 0.337 2.942", "O 3.847 -0.204 -1.611", "O 0.221 -0.536 0.578", "Sn 2.167 -0.273 -0.464", "O 2.377 1.605 0.340", "O 0.174 2.337 1.498", "O 2.980 -1.135 1.189", "O 1.237 -3.040 -3.213", "C 0.888 -2.683 -2.090", "O 1.675 -2.283 -1.154", "C -0.637 -2.773 -1.730", "O -1.025 -2.193 -0.644", "O -1.386 -3.399 -2.475", "O -1.219 1.579 -1.096", "O 0.917 0.417 -1.942", "O -2.873 2.397 1.270", "H -2.459 -1.197 -0.064", "H -1.722 -0.598 3.044", "H -0.666 0.450 3.463", "H -0.325 -1.420 -0.042", "H 3.878 -0.973 -2.202", "H 3.108 1.633 0.977", "H 1.060 2.105 1.061", "H 3.231 -2.053 1.007", "H -3.564 -0.098 -0.047", "H 1.423 0.900 -2.613", "H -0.389 1.156 -1.502", "H -1.968 1.243 -1.611", "H -0.024 3.250 1.240", "H -3.013 2.588 2.212", "H -2.734 3.262 0.851", "H 0.432 -0.913 1.449"], "intermediate 3": ["O -1.926 -0.007 1.185", "Zn -1.657 -0.406 -0.840", "O -1.826 1.664 -1.311", "O -1.204 -2.406 -0.472", "O 0.576 -0.083 -0.735", "Sn 1.953 -0.712 1.025", "O 0.901 -2.473 1.058", "O 3.123 -1.106 2.635", "O 3.149 -1.397 -0.461", "O 0.583 3.766 1.241", "C 1.119 2.922 0.511", "O 0.619 2.426 -0.555", "C 2.566 2.459 0.864", "O 2.881 1.217 0.710", "O 3.370 3.321 1.228", "O -3.758 -0.688 -1.082", "O -1.347 -0.750 -2.921", "O 0.473 0.257 2.052", "H -1.003 0.105 1.598", "H -2.592 2.081 -0.886", "H -1.027 2.154 -0.979", "H -1.922 -2.878 -0.023", "H 1.462 -3.219 0.796", "H -0.395 -2.480 0.135", "H 3.771 -0.397 2.770", "H 0.965 -0.441 -1.552", "H -2.384 0.835 1.331", "H -1.614 -1.632 -3.227", "H -4.202 -1.099 -0.322", "H -4.013 -1.224 -1.851", "H -1.798 -0.123 -3.510", "H 3.863 -0.765 -0.639", "H 0.600 0.142 3.006", "H 0.694 0.937 -0.777"], "saddle 5": ["O -1.637 -0.164 1.546", "Zn -1.741 -0.546 -0.518", "O -2.131 1.535 -0.893", "O -1.111 -2.499 -0.046", "O 0.235 -0.093 -1.087", "Sn 2.232 -0.638 1.015", "O 1.178 -2.367 1.289", "O 3.824 -1.063 2.147", "O 2.662 -1.220 -0.882", "O 0.620 2.984 1.347", "C 1.048 2.705 0.206", "O 0.369 2.605 -0.857", "C 2.562 2.441 0.076", "O 3.019 1.290 0.457", "O 3.286 3.340 -0.359", "O -2.131 -1.124 -2.551", "O -3.826 -0.980 -0.232", "O 0.857 0.234 2.203", "H -0.679 -0.029 1.829", "H -2.765 1.917 -0.266", "H -1.302 2.076 -0.802", "H -0.238 -2.472 0.455", "H -0.943 -3.036 -0.836", "H 1.686 -3.131 0.972", "H 4.466 -0.334 2.143", "H 0.983 -0.642 -1.410", "H -2.091 0.660 1.779", "H -4.431 -0.613 -0.896", "H -2.993 -0.850 -2.906", "H -1.474 -0.759 -3.166", "H -4.171 -0.677 0.624", "H 3.295 -0.607 -1.289", "H 0.897 1.210 2.178", "H 0.444 0.849 -1.271"]}, "run_times": ["search by a learned potential (OrbMol-v2) plus a model of solvation, 3 runs (34 atoms): 941 to 1,092 s each on 32 vCPUs (AMD EPYC).", "convergence of saddles, with the descents to their ends, by B3LYP-D4 in C-PCM water, in PySCF, 40 runs (34 atoms): 281 to 4,127 s each on 16 vCPUs (AMD EPYC, Intel Xeon).", "relaxation of the lowest candidates by B3LYP-D4 in C-PCM water, in PySCF, 15 runs (34 atoms): 229 to 2,334 s each on 16 vCPUs (AMD EPYC, Intel Xeon).", "search by a learned potential (OrbMol-v2) plus a model of solvation, 7 runs (11 to 34 atoms): 84 to 2,752 s each on 16 vCPUs (AMD EPYC, Intel Xeon).", "vibrations by B3LYP-D4 in C-PCM water, in PySCF, 24 runs (34 atoms): 735 to 1,356 s each on 32 vCPUs (AMD EPYC, Intel Xeon).", "def2-TZVPD single points in PySCF, in four functionals in SMD water, and in ωB97M-V also in C-PCM and a vacuum, 30 runs (34 atoms): 749 to 1,232 s each on 16 vCPUs (AMD EPYC, Intel Xeon).", "relaxation of the lowest candidates by B3LYP-D4 in C-PCM water, in PySCF, 2 runs (14 to 17 atoms): 248 to 304 s each on 8 vCPUs (AMD EPYC).", "vibrations by B3LYP-D4 in C-PCM water, in PySCF, 4 runs (14 to 17 atoms): 138 to 449 s each on 16 vCPUs (AMD EPYC).", "relaxation of the lowest candidates by B3LYP-D4 in C-PCM water, in PySCF, 5 runs (8 to 17 atoms): 131 to 302 s each on 4 vCPUs (AMD EPYC).", "def2-TZVPD single points in PySCF, in four functionals in SMD water, and in ωB97M-V also in C-PCM and a vacuum, 6 runs (8 to 17 atoms): 79 to 752 s each on 4 vCPUs (AMD EPYC, Intel Xeon).", "search by a learned potential (OrbMol-v2) plus a model of solvation (8 atoms): 61 s on 4 vCPUs (AMD EPYC).", "vibrations by B3LYP-D4 in C-PCM water, in PySCF, 2 runs (8 to 11 atoms): 72 to 200 s each on 4 vCPUs (AMD EPYC)."]}